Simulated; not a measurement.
{"formula": "LiPaU2S4", "space_group": "P2/m", "property": "orbital make-up of the electronic states", "method": {"name": "r²SCAN, with Löwdin's projections of the states", "program": "our DFT code", "known_error": "In our tests on 61 crystals, our DFT code and VASP agreed within 0.05 eV on a centre and 1 point on a share nine times in ten, but another choice of orbitals often changes a share by 10 to 60% of itself, and typically moves a centre by 0.1 eV, or by 0.3 for an early metal's d and 0.7 for a metal's p."}, "notes": ["Our DFT code projects the states on free atoms' orbitals, made orthogonal by Löwdin's method, and our own script averages over energy, so counts and shares are approximate.", "A shell's centre is the mean energy of the middle 80% of its filled states, over all its element's atoms, and its marks are the means around their 10% and 90% points. Its count includes its share of the bonds, so a formally empty shell has one too.", "Energies are from the Fermi level, and states are counted down to −12 eV, or −17 for Pa 6d, U 6d and S 3p. A shell may have gaps between its marks, so its centre is a mean and needn't be a level. Weight in a distant band can pull a mark far out, and the centre too.", "In reality the 5f states of Pa and U are much changed by spin–orbit coupling and by correlation, which are left out, so their figures are only a rough guide.", "Densities of states are of both spins, and are converged to about 5%, except beside narrow peaks and in dips. Those at the Fermi level are averaged over about 0.1 eV, so beside a steep edge they take in its tail.", "The rest of the states lies in shells that aren't named, such as most elements' outer s, or in no orbital, as between the atoms. Most metals' empty p shells aren't projected on, so their neighbours' counts and shares take in part of that weight.", "The d shells of Pa and U are wide enough to take in part of the neighbours' states, so their weight in the filled states and at the Fermi level can be too high.", "The remaining notes are on the crystal's structure and ground state.", "Few compounds of Pa have been made, so a missing competing phase is likelier than usual.", "A partly filled 5f shell has several states in r²SCAN, and a calculation can end in one that is up to 0.1 eV per atom above the lowest, with another gap and another ranking of the magnetic orders. In our tests, r²SCAN's volumes for metals with moments on uranium, plutonium or americium ran from 6% too small to 15% too large.", "The ground state's moments on protactinium and uranium are the spins alone, without the orbital moments that spin–orbit coupling brings. The real moments on protactinium and uranium, and their order, may be quite different, and in many such metals they vanish.", "DFT can miss strong correlation in the 5f bands of protactinium and uranium, so the real states at the Fermi level may be quite different.", "r²SCAN can give a metal moments that are too large, or that the real one lacks, and can choose the wrong order."], "caution": "The crystal's structure or ground state is in some doubt; see the notes after the results.", "structure": {"cell": {"a": 6.843, "b": 3.908, "c": 6.689, "beta": 109.65}, "sites": [["Li", "1a", 0, 0, 0], ["Pa", "1e", 0.5, 0.5, 0], ["U", "1f", 0, 0.5, 0.5], ["U", "1g", 0.5, 0, 0.5], ["S", "2m", 0.2455, 0, 0.7601], ["S", "2n", 0.24, 0.5, 0.236]], "relaxed_in": "r²SCAN", "starting_structure": "a calculated one from the Alexandria database"}, "values": {"filled_shells": {"Pa 6d": {"electrons_per_atom": 2.8, "centre_eV": null, "lower_mark_eV": null, "upper_mark_eV": -0.7}, "Pa 5f": {"electrons_per_atom": 1.8, "centre_eV": -1.35, "lower_mark_eV": -4.8, "upper_mark_eV": -0.1}, "U 6d": {"electrons_per_atom": 2.5, "centre_eV": null, "lower_mark_eV": null, "upper_mark_eV": -0.4}, "U 5f": {"electrons_per_atom": 3.0, "centre_eV": -0.78, "lower_mark_eV": -2.9, "upper_mark_eV": -0.3}, "S 3p": {"electrons_per_atom": 4.4, "centre_eV": -4.77, "lower_mark_eV": -6.1, "upper_mark_eV": -3.7}}, "states_at_the_fermi_level_per_eV_per_atom": 0.64, "mean_states_per_eV_per_atom_in_ranges_from_the_fermi_level": {"−1.5 to 0 eV": 0.79, "−0.3 to 0 eV": 0.61, "0 to 0.3 eV": 0.74, "0 to 1.5 eV": 1.83}, "shares_at_the_fermi_level_percent": {"Pa 5f": 37, "U 5f": 29, "U 6d": 20, "Pa 6d": 7, "S 3p": 4, "the rest": 3}, "states_at_the_fermi_level_per_eV_per_atom_of_its_element": {"Pa 6d": 0.35, "Pa 5f": 1.86, "U 6d": 0.51, "U 5f": 0.75, "S 3p": 0.047}}, "ground_state": {"method": "r²SCAN", "program": "our DFT code", "energy_above_hull_meV_per_atom": 38, "magnetic_order": "antiferromagnetic", "kind_of_order_is_decided_in_this_method": false}, "notes_on_the_results": {"notes": ["Part of Pa 6d lies far down, among the s bands, which pull its lower mark down to −12.3 eV, and can pull its centre too, which comes out at −4.48 eV, so neither is given as a value.", "Part of U 6d lies far down, among the s bands, which pull its lower mark down to −11.7 eV, and can pull its centre too, which comes out at −4.04 eV, so neither is given as a value.", "Within 1.5 eV of the Fermi level the density of states, per eV and atom and averaged over about 0.1 eV, is highest (3.19) at +1.15 eV. Within 1.5 eV of the Fermi level it is lowest (0.21) at the lower end of that range.", "The remaining notes are on the crystal's structure and ground state.", "The magnetic order is undecided, since the lowest states are too close to rank with confidence."]}, "run_times": {"this_property": ["Our DFT code, r²SCAN single point with density of states (32 atoms, 6×6×6 k-mesh, 11×11×11 k-mesh for the density of states, spin-polarised): 7.3 min on 16 vCPUs (AMD EPYC)."]}}